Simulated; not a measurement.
{"formula": "HfFePdAl", "space_group": "F-43m", "property": "magnetocrystalline anisotropy and orbital moments", "method": {"name": "r²SCAN with spin–orbit coupling, in the projected form, by second variation, summed by tetrahedra", "program": "dft", "known_error": "On 20 ferromagnetic metals in our tests, given their measured structures and orders, it had the measured easy direction for 16 and the anisotropy constant within a factor of two for 10, but another order can reverse its sign. r²SCAN has no unique form for spins that can tilt. On 60 random magnets with small cells, in the DFT code but with smearing, older PAW data and coarser k-meshes, the spin–orbit part in its multicollinear form, which we trust less, differed from the projected form's by a median of 21%, and had the other sign for 6. In the projected form, second variation came within 10% of self-consistent runs for 56 of the 58 of those that had both."}, "notes": ["With so heavy an element, second variation can be a third off a self-consistent result.", "The anisotropy is for 0 K, and includes the dipolar energy. We haven't tested the orbital moments against measurements.", "The remaining notes are on the crystal's structure and ground state.", "r²SCAN puts the magnetic metals Cr, Fe and Co too low in energy beside many of their compounds, so one that has been made can seem unstable, most of all where that element is among its competing phases.", "r²SCAN can give a metal moments that are too large, or that the real one lacks, and can choose the wrong order."], "caution": "The crystal's structure or ground state is in some doubt; see the notes after the results.", "values": {"anisotropy_constant_MJ_per_m3": -1.0, "anisotropy_energy_meV_per_magnetic_atom": -0.38, "easy_plane_at_right_angles_to": "c", "direction_is_clear_of_the_k_point_error": true, "orbital_moments_μB": {"spins along c": {"Fe": 0.04, "Pd": 0.016}, "spins along a": {"Fe": 0.033, "Pd": 0.003}}}, "structure": {"cell": {"a": 6.245}, "sites": [["Hf", "4a", 0, 0, 0], ["Fe", "4c", 0.25, 0.25, 0.25], ["Pd", "4d", 0.75, 0.75, 0.75], ["Al", "4b", 0.5, 0.5, 0.5]], "relaxed_in": "r²SCAN", "starting_structure": "a calculated one from the Open Quantum Materials Database"}, "ground_state": {"method": "r²SCAN", "program": "dft", "energy_above_hull_meV_per_atom": 101, "magnetic_order": "antiferromagnetic"}, "notes_on_the_results": {"notes": ["In the calculated order, spins are opposed in 2/3 of the Fe–Fe pairs at 4.42 Å and in none at 6.25 Å. The real crystal's pattern can be another.", "Spin–orbit coupling is added to the collinear state by second variation. In r²SCAN the spin moments within atomic spheres are Fe ±1.91, Pd ±0.06 μB.", "The spins lie in the plane at right angles to c. Along c they cost 0.382 meV per magnetic atom more, so K = −1.00 MJ/m³, to within about 0.07 from the k-points and how they are summed. The order has less symmetry than the crystal, and this is for the domain whose spins are reversed by the shortest step along [011] and kept by that along [110].", "In meV per magnetic atom, the energy along a less that along c is made of −0.352 from spin–orbit coupling in second variation with smearing, −0.021 from removing the smearing and −0.009 from the dipolar fields between the atoms (without a sample's shape). Half the change in each element's spin–orbit energy is Hf −0.253, Fe −0.084, Pd +0.057, Al +0.004. That splits what two elements cause together equally between them, and would add up to the first part if second order were exact.", "Orbital moments are means over a site's atoms, projected on orthogonalised (Löwdin) atomic orbitals, in second variation, and positive where parallel to the atom's spin.", "The dipolar part is summed over the spin density of the run without spin–orbit coupling. It leaves out each atom's field on itself, taking an atom to be all the points that lie nearest to it.", "In its projected form, r²SCAN sees the spin density only along the direction that is being tested, so a tilt of the spins away from that direction has no exchange field.", "The finest k-mesh has 11,664 points. The directions' energies are summed on it by tetrahedra, which have no smearing but converge more slowly with the k-mesh. The density, the spin and orbital moments and the elements' shares have a Gaussian smearing of 0.1 eV. The PAW data and the cutoff, of 561 eV, are the defaults of the DFT code.", "The remaining notes are on the crystal's structure and ground state.", "In its magnetic order, a distortion strains the crystal by up to 0.2%, which is averaged out in the structure that is given."]}, "run_times": {"this_property": ["r²SCAN single point (8 atoms, 432 k-points, spin-polarised): 89 s on 4 vCPUs (Intel Xeon).", "NumPy and SciPy, dipolar sum over the spin density: 5 s on 4 vCPUs (Intel Xeon).", "r²SCAN single point with force-theorem magnetic anisotropy, continued from the converged state, 2 runs (8 atoms, 432 k-points, spin-polarised): 7.0 min (3,456-point k-mesh for the non-self-consistent bands) and 14 min (11,664-point k-mesh for the non-self-consistent bands) on 4 vCPUs (Intel Xeon).", "Together these used 91 vCPU-minutes."]}}